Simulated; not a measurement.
{"formula": "Ba3Y2F12", "space_group": "P4/mbm", "property": "infrared spectrum", "method": {"name": "r²SCAN, from the harmonic vibrations at Γ and the Born charges", "program": "dft", "known_error": "In our tests of r²SCAN on 200 measured infrared and Raman lines of 41 crystals, half of the frequencies were within 1.6% and nine in ten within 7%, soft ones worst, but no intensity was compared with a measurement."}, "notes": ["By symmetry, the optical modes are 7A1g + 6B1g + 7B2g + 11Eg, seen in Raman spectra alone; 7A2u + 15Eu, seen in infrared spectra alone; and 4A1u + 6A2g + 7B1u + 3B2u, seen in neither.", "Only a few kinds of bond are examined in naming a mode's motion, so it may also stretch others.", "The lines are at their harmonic, transverse frequencies. Stability away from Γ wasn't calculated. Intensities are areas, averaged over directions and for a mole of the formula as it's written. A relative one has the largest as 100, and is null where symmetry forbids the line. Brackets give the direction of the field that is absorbed. Only the main shares of the kinetic energy are given.", "The remaining notes are on the crystal's structure and ground state.", "The gap of a halide in r²SCAN is typically 25 to 35% too narrow, by our tests."], "values": {"infrared_active_lines": 22, "strongest_line_cm-1": 186, "its_intensity_km_per_mol": 839, "total_intensity_km_per_mol": 4225, "highest_polar_longitudinal_frequency_cm-1": 470, "lines": [{"frequency_cm-1": 52, "symmetry": "B1g", "relative_intensity": null, "raman_active": true, "kinetic_energy": "Ba 56%, F 41%"}, {"frequency_cm-1": 53, "symmetry": "Eu (⊥ c)", "relative_intensity": 5, "raman_active": false, "kinetic_energy": "Ba 43%, Y 34%, F 23%"}, {"frequency_cm-1": 71, "symmetry": "A1u", "relative_intensity": null, "raman_active": false, "kinetic_energy": "Ba 78%, F 22%"}, {"frequency_cm-1": 76, "symmetry": "Eg", "relative_intensity": null, "raman_active": true, "kinetic_energy": "Ba 71%, F 15%"}, {"frequency_cm-1": 77, "symmetry": "A2g", "relative_intensity": null, "raman_active": false, "kinetic_energy": "F 49%, Y 34%, Ba 17%", "motion": "turns Y₂F₁₂ groups"}, {"frequency_cm-1": 77, "symmetry": "Eu (⊥ c)", "relative_intensity": 18, "raman_active": false, "kinetic_energy": "F 59%, Ba 37%"}, {"frequency_cm-1": 79, "symmetry": "A1g", "relative_intensity": null, "raman_active": true, "kinetic_energy": "Ba 91%"}, {"frequency_cm-1": 81, "symmetry": "A2u (∥ c)", "relative_intensity": 2, "raman_active": false, "kinetic_energy": "Ba 79%"}, {"frequency_cm-1": 83, "symmetry": "B1g", "relative_intensity": null, "raman_active": true, "kinetic_energy": "F 57%, Ba 43%"}, {"frequency_cm-1": 83, "symmetry": "B1u", "relative_intensity": null, "raman_active": false, "kinetic_energy": "Ba 91%"}, {"frequency_cm-1": 86, "symmetry": "Eu (⊥ c)", "relative_intensity": 5, "raman_active": false, "kinetic_energy": "Ba 92%"}, {"frequency_cm-1": 87, "symmetry": "A2g", "relative_intensity": null, "raman_active": false, "kinetic_energy": "Ba 78%, Y 18%"}, {"frequency_cm-1": 91, "symmetry": "Eu (⊥ c)", "relative_intensity": 43, "raman_active": false, "kinetic_energy": "Ba 67%, F 24%"}, {"frequency_cm-1": 103, "symmetry": "Eg", "relative_intensity": null, "raman_active": true, "kinetic_energy": "F 58%, Ba 26%, Y 16%", "motion": "turns Y₂F₁₂ groups"}, {"frequency_cm-1": 104, "symmetry": "B2g", "relative_intensity": null, "raman_active": true, "kinetic_energy": "Ba 91%"}, {"frequency_cm-1": 105, "symmetry": "B1u", "relative_intensity": null, "raman_active": false, "kinetic_energy": "F 62%, Y 32%", "motion": "shifts Y₂F₁₂ groups"}, {"frequency_cm-1": 111, "symmetry": "A2u (∥ c)", "relative_intensity": 43, "raman_active": false, "kinetic_energy": "Ba 51%, F 35%"}, {"frequency_cm-1": 112, "symmetry": "B1u", "relative_intensity": null, "raman_active": false, "kinetic_energy": "F 84%", "motion": "bends Y₂F₁₂ groups"}, {"frequency_cm-1": 134, "symmetry": "B1g", "relative_intensity": null, "raman_active": true, "kinetic_energy": "Y 68%, F 31%", "motion": "bends Y₂F₁₂ groups"}, {"frequency_cm-1": 136, "symmetry": "Eg", "relative_intensity": null, "raman_active": true, "kinetic_energy": "F 79%, Y 19%", "motion": "bends Y₂F₁₂ groups"}, {"frequency_cm-1": 139, "symmetry": "Eu (⊥ c)", "relative_intensity": 4, "raman_active": false, "kinetic_energy": "Ba 49%, F 35%, Y 15%"}, {"frequency_cm-1": 141, "symmetry": "A1g", "relative_intensity": null, "raman_active": true, "kinetic_energy": "F 88%", "motion": "bends Y₂F₁₂ groups"}, {"frequency_cm-1": 147, "symmetry": "A1u", "relative_intensity": null, "raman_active": false, "kinetic_energy": "F 90%", "motion": "bends Y₂F₁₂ groups"}, {"frequency_cm-1": 152, "symmetry": "Eg", "relative_intensity": null, "raman_active": true, "kinetic_energy": "F 99%", "motion": "bends Y₂F₁₂ groups"}, {"frequency_cm-1": 156, "symmetry": "Eu (⊥ c)", "relative_intensity": 0, "raman_active": false, "kinetic_energy": "F 44%, Ba 34%, Y 22%"}, {"frequency_cm-1": 157, "symmetry": "B2u", "relative_intensity": null, "raman_active": false, "kinetic_energy": "F 100%", "motion": "bends Y₂F₁₂ groups"}, {"frequency_cm-1": 160, "symmetry": "A2u (∥ c)", "relative_intensity": 2, "raman_active": false, "kinetic_energy": "F 97%", "motion": "bends Y₂F₁₂ groups"}, {"frequency_cm-1": 167, "symmetry": "B2g", "relative_intensity": null, "raman_active": true, "kinetic_energy": "Y 59%, F 35%", "motion": "bends Y₂F₁₂ groups"}, {"frequency_cm-1": 172, "symmetry": "Eg", "relative_intensity": null, "raman_active": true, "kinetic_energy": "F 99%", "motion": "turns Y₂F₁₂ groups"}, {"frequency_cm-1": 178, "symmetry": "A2g", "relative_intensity": null, "raman_active": false, "kinetic_energy": "F 99%", "motion": "bends Y₂F₁₂ groups"}, {"frequency_cm-1": 186, "symmetry": "Eu (⊥ c)", "relative_intensity": 100, "raman_active": false, "kinetic_energy": "F 67%, Y 30%", "motion": "bends Y₂F₁₂ groups"}, {"frequency_cm-1": 191, "symmetry": "B1u", "relative_intensity": null, "raman_active": false, "kinetic_energy": "F 99%", "motion": "bends Y₂F₁₂ groups"}, {"frequency_cm-1": 198, "symmetry": "A2g", "relative_intensity": null, "raman_active": false, "kinetic_energy": "F 75%, Y 24%", "motion": "bends Y₂F₁₂ groups"}, {"frequency_cm-1": 205, "symmetry": "A2u (∥ c)", "relative_intensity": 15, "raman_active": false, "kinetic_energy": "F 85%", "motion": "bends Y₂F₁₂ groups"}, {"frequency_cm-1": 208, "symmetry": "A1u", "relative_intensity": null, "raman_active": false, "kinetic_energy": "F 88%", "motion": "bends Y₂F₁₂ groups"}, {"frequency_cm-1": 211, "symmetry": "B2u", "relative_intensity": null, "raman_active": false, "kinetic_energy": "F 100%", "motion": "bends Y₂F₁₂ groups"}, {"frequency_cm-1": 215, "symmetry": "A1g", "relative_intensity": null, "raman_active": true, "kinetic_energy": "Y 75%, F 23%", "motion": "bends Y₂F₁₂ groups"}, {"frequency_cm-1": 220, "symmetry": "Eg", "relative_intensity": null, "raman_active": true, "kinetic_energy": "F 93%", "motion": "bends Y₂F₁₂ groups"}, {"frequency_cm-1": 220, "symmetry": "Eu (⊥ c)", "relative_intensity": 41, "raman_active": false, "kinetic_energy": "F 85%", "motion": "bends Y₂F₁₂ groups"}, {"frequency_cm-1": 231, "symmetry": "Eg", "relative_intensity": null, "raman_active": true, "kinetic_energy": "F 87%", "motion": "bends Y₂F₁₂ groups"}, {"frequency_cm-1": 234, "symmetry": "A2u (∥ c)", "relative_intensity": 0, "raman_active": false, "kinetic_energy": "F 97%", "motion": "bends Y₂F₁₂ groups"}, {"frequency_cm-1": 242, "symmetry": "B1g", "relative_intensity": null, "raman_active": true, "kinetic_energy": "F 95%", "motion": "bends Y₂F₁₂ groups"}, {"frequency_cm-1": 250, "symmetry": "Eg", "relative_intensity": null, "raman_active": true, "kinetic_energy": "F 96%", "motion": "bends Y₂F₁₂ groups"}, {"frequency_cm-1": 256, "symmetry": "B1u", "relative_intensity": null, "raman_active": false, "kinetic_energy": "F 100%", "motion": "bends Y₂F₁₂ groups"}, {"frequency_cm-1": 262, "symmetry": "B2g", "relative_intensity": null, "raman_active": true, "kinetic_energy": "F 99%", "motion": "bends Y₂F₁₂ groups"}, {"frequency_cm-1": 262, "symmetry": "Eu (⊥ c)", "relative_intensity": 10, "raman_active": false, "kinetic_energy": "F 85%", "motion": "bends Y₂F₁₂ groups"}, {"frequency_cm-1": 264, "symmetry": "B1g", "relative_intensity": null, "raman_active": true, "kinetic_energy": "F 98%", "motion": "bends Y₂F₁₂ groups"}, {"frequency_cm-1": 270, "symmetry": "Eu (⊥ c)", "relative_intensity": 12, "raman_active": false, "kinetic_energy": "F 96%", "motion": "bends Y₂F₁₂ groups"}, {"frequency_cm-1": 273, "symmetry": "Eu (⊥ c)", "relative_intensity": 10, "raman_active": false, "kinetic_energy": "F 94%", "motion": "bends Y₂F₁₂ groups"}, {"frequency_cm-1": 280, "symmetry": "B1u", "relative_intensity": null, "raman_active": false, "kinetic_energy": "F 87%", "motion": "stretches Y–F"}, {"frequency_cm-1": 281, "symmetry": "B2g", "relative_intensity": null, "raman_active": true, "kinetic_energy": "F 97%", "motion": "bends Y₂F₁₂ groups"}, {"frequency_cm-1": 284, "symmetry": "A2u (∥ c)", "relative_intensity": 26, "raman_active": false, "kinetic_energy": "F 82%, Y 16%", "motion": "stretches Y–F"}, {"frequency_cm-1": 291, "symmetry": "A1g", "relative_intensity": null, "raman_active": true, "kinetic_energy": "F 100%", "motion": "stretches Y–F antisymmetrically"}, {"frequency_cm-1": 312, "symmetry": "Eu (⊥ c)", "relative_intensity": 3, "raman_active": false, "kinetic_energy": "F 97%"}, {"frequency_cm-1": 317, "symmetry": "A1g", "relative_intensity": null, "raman_active": true, "kinetic_energy": "F 99%", "motion": "bends Y₂F₁₂ groups"}, {"frequency_cm-1": 318, "symmetry": "B2g", "relative_intensity": null, "raman_active": true, "kinetic_energy": "F 89%", "motion": "stretches Y–F antisymmetrically"}, {"frequency_cm-1": 321, "symmetry": "A2g", "relative_intensity": null, "raman_active": false, "kinetic_energy": "F 99%", "motion": "bends Y₂F₁₂ groups"}, {"frequency_cm-1": 328, "symmetry": "B2u", "relative_intensity": null, "raman_active": false, "kinetic_energy": "F 100%", "motion": "stretches Y–F antisymmetrically"}, {"frequency_cm-1": 337, "symmetry": "Eg", "relative_intensity": null, "raman_active": true, "kinetic_energy": "F 94%", "motion": "stretches Y–F antisymmetrically"}, {"frequency_cm-1": 342, "symmetry": "Eg", "relative_intensity": null, "raman_active": true, "kinetic_energy": "F 99%", "motion": "stretches Y–F antisymmetrically"}, {"frequency_cm-1": 348, "symmetry": "A1u", "relative_intensity": null, "raman_active": false, "kinetic_energy": "F 100%", "motion": "stretches Y–F antisymmetrically"}, {"frequency_cm-1": 362, "symmetry": "B1u", "relative_intensity": null, "raman_active": false, "kinetic_energy": "F 64%, Y 36%", "motion": "stretches Y–F antisymmetrically"}, {"frequency_cm-1": 369, "symmetry": "A1g", "relative_intensity": null, "raman_active": true, "kinetic_energy": "F 90%", "motion": "stretches Y–F symmetrically"}, {"frequency_cm-1": 373, "symmetry": "B2g", "relative_intensity": null, "raman_active": true, "kinetic_energy": "F 83%, Y 17%", "motion": "stretches Y–F symmetrically"}, {"frequency_cm-1": 379, "symmetry": "A2u (∥ c)", "relative_intensity": 78, "raman_active": false, "kinetic_energy": "F 66%, Y 34%", "motion": "stretches Y–F antisymmetrically"}, {"frequency_cm-1": 379, "symmetry": "Eu (⊥ c)", "relative_intensity": 59, "raman_active": false, "kinetic_energy": "F 85%", "motion": "stretches Y–F"}, {"frequency_cm-1": 382, "symmetry": "Eg", "relative_intensity": null, "raman_active": true, "kinetic_energy": "F 80%, Y 20%", "motion": "stretches Y–F antisymmetrically"}, {"frequency_cm-1": 386, "symmetry": "B1g", "relative_intensity": null, "raman_active": true, "kinetic_energy": "F 78%, Y 22%", "motion": "stretches Y–F antisymmetrically"}, {"frequency_cm-1": 414, "symmetry": "Eu (⊥ c)", "relative_intensity": 26, "raman_active": false, "kinetic_energy": "F 75%, Y 24%", "motion": "stretches Y–F antisymmetrically"}, {"frequency_cm-1": 443, "symmetry": "A2g", "relative_intensity": null, "raman_active": false, "kinetic_energy": "F 75%, Y 23%", "motion": "stretches Y–F antisymmetrically"}, {"frequency_cm-1": 453, "symmetry": "A1g", "relative_intensity": null, "raman_active": true, "kinetic_energy": "F 96%", "motion": "stretches Y–F symmetrically"}, {"frequency_cm-1": 456, "symmetry": "Eu (⊥ c)", "relative_intensity": 0, "raman_active": false, "kinetic_energy": "F 99%", "motion": "stretches Y–F"}, {"frequency_cm-1": 457, "symmetry": "B2g", "relative_intensity": null, "raman_active": true, "kinetic_energy": "F 89%", "motion": "stretches Y–F symmetrically"}]}, "structure": {"cell": {"a": 9.624, "c": 5.755}, "sites": [["Ba", "2a", 0, 0, 0], ["Ba", "4h", 0.1785, 0.6785, 0.5], ["Y", "4g", 0.3661, 0.8661, 0], ["F", "4f", 0, 0.5, 0.2332], ["F", "4g", 0.198, 0.698, 0], ["F", "16l", 0.0608, 0.2189, 0.2622]], "relaxed_in": "r²SCAN", "starting_structure": "a calculated one from the Materials Project"}, "ground_state": {"method": "r²SCAN", "program": "dft", "energy_above_hull_meV_per_atom": 30, "magnetic_order": "none"}, "notes_on_the_results": {"notes": ["The Born charges, as means over directions and each element's atoms, are 2.66 for Ba, 3.52 for Y and −1.25 for F. A line's dipole needn't follow from the mean Born charges, since their principal values run from −1.55 to −0.97 for F."]}, "run_times": {"this_property": ["r²SCAN DFPT Γ-point phonons, permittivity and Born charges with their ground state (34 atoms, 16 k-points, further k-points of its own for the field's response): 6.4 min on 4 vCPUs (Intel Xeon Platinum 8488C)."]}}